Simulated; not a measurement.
{"material": "amorphous B₄₆Si₄₀C₁₄ at 2.492 g/cm³", "nominal_atomic_percent": {"B": 46.0, "C": 14.0, "Si": 40.0}, "how_its_cells_were_made": "Learned potentials (NEPs) cooled 6 melts of about 100 atoms (starting temperature 2900 to 3400 K) at 6.3 to 110 K/ps, at the stated density. Of several coolings of each, the amorphous one of lowest energy was annealed by the learned potential PET-MAD. The amorphous ones were 5 from NEP89 and 1 from the NEP fitted to PBEsol. VASP, in r²SCAN+rVV10 without spin, then relaxed each glass's atoms at 0 K. Springs hindered gas molecules from forming while it was hot. The density is an input. So fast a quench leaves far more dangling bonds than a real film has, and the composition may really crystallise or unmix.", "cell": "Number 6 of 6. One cell's values scatter about the glass's.", "atoms_in_the_cell": {"B": 46, "C": 14, "Si": 40}, "structure": {"method": "A learned potential's quench, last relaxed in r²SCAN+rVV10 by our DFT code.", "cubic_cell_side_angstrom": 10.603, "positions_angstrom": {"B": [[0.04, 7.52, 1.61], [3.25, 4.69, 3.73], [3.52, 1.36, 2.88], [2.92, 2.46, 7.27], [1.39, 1.86, 1.6], [1.24, 8.79, 2.18], [8.7, 4.73, 0.5], [3.95, 3.43, 9.86], [10.41, 9.01, 5.06], [5.02, 7.08, 9.17], [8.24, 1.15, 5.21], [1.87, 10.19, 1.35], [6.85, 2.78, 7.91], [0.17, 7.35, 10.42], [9.56, 2.26, 0.54], [8.37, 7.32, 6.55], [8.68, 2.89, 7.58], [9.12, 8.0, 4.78], [7.51, 3.73, 6.51], [9.31, 7.47, 9.46], [6.21, 5.89, 8.93], [5.55, 0.53, 2.13], [10.15, 9.22, 2.19], [1.43, 0.86, 9.35], [7.65, 0.32, 6.66], [6.27, 1.21, 7.3], [2.91, 6.42, 1.54], [2.05, 8.19, 7.61], [0.5, 9.63, 3.67], [9.13, 1.31, 6.84], [8.19, 8.89, 9.23], [1.63, 7.2, 2.54], [9.28, 6.53, 7.94], [2.14, 3.93, 10.14], [9.38, 3.72, 9.99], [9.3, 9.64, 3.77], [3.62, 2.24, 0.48], [3.3, 5.71, 5.3], [9.27, 8.26, 7.93], [6.54, 1.12, 5.55], [7.29, 2.68, 5.08], [3.87, 5.1, 2.26], [8.96, 2.71, 5.76], [7.9, 1.34, 8.1], [6.05, 2.7, 6.29], [10.16, 5.05, 7.79]], "C": [[0.89, 4.96, 7.01], [2.21, 2.88, 0.84], [10.47, 1.74, 1.64], [3.81, 1.41, 4.43], [10.19, 3.12, 4.71], [1.23, 0.42, 3.73], [4.5, 1.72, 1.69], [8.02, 1.65, 0.65], [9.76, 3.7, 8.51], [1.62, 1.92, 6.51], [2.12, 0.75, 2.48], [1.34, 10.35, 10.46], [2.85, 4.14, 5.02], [8.7, 0.54, 3.8]], "Si": [[2.44, 4.36, 8.13], [7.25, 3.68, 3.33], [1.65, 8.59, 9.73], [10.18, 5.45, 1.76], [5.25, 6.41, 5.48], [5.97, 8.89, 9.26], [4.62, 8.59, 4.82], [3.25, 6.69, 8.41], [1.13, 3.53, 5.72], [8.23, 6.21, 4.78], [3.25, 9.46, 6.56], [0.29, 9.07, 7.03], [6.81, 7.37, 1.56], [0.42, 0.83, 7.44], [2.31, 0.67, 5.26], [8.75, 7.81, 2.74], [3.74, 7.72, 0.12], [0.51, 2.69, 9.42], [6.98, 5.72, 6.98], [1.87, 4.58, 1.6], [7.27, 3.38, 0.96], [7.77, 6.28, 10.19], [0.76, 7.38, 4.37], [6.17, 5.83, 3.33], [5.72, 3.99, 9.09], [10.28, 1.54, 3.51], [8.34, 0.38, 9.83], [3.49, 6.87, 3.52], [7.51, 9.02, 7.24], [9.42, 4.51, 3.77], [10.24, 10.59, 0.69], [1.73, 6.02, 10.28], [4.91, 3.61, 1.23], [5.28, 0.24, 4.21], [1.72, 6.52, 6.31], [3.32, 1.5, 9.0], [4.12, 2.81, 5.69], [5.52, 9.35, 1.04], [4.82, 0.01, 8.05], [7.49, 1.05, 2.36]]}}, "density": {"method": "It's an input.", "g_per_cm3": 2.49}, "pressure": {"method": "The static pressure at that density, in r²SCAN+rVV10 by our DFT code.", "known_error": "It was within 1.5 GPa of VASP's in 19 films. It depends on the quench, and isn't a prediction of a deposited film's stress.", "gpa": -3.1}, "thermal_conductivity": {"method": "Calculated by the harmonic theory of Allen and Feldman, in r²SCAN+rVV10 without spin, by our plane-wave PAW DFT code. That relaxed the cell's atoms again at its volume, to 0.003 eV/Å, and found its force constants by perturbation theory, at 500 eV and the k-point (¼, ¼, ¼). They were interpolated to 4×4×4 wavevectors. The long-ranged forces of the Born charges are left out in this cell, where the filled and empty levels at that k-point, which may be a defect's, lie within 0.5 eV, and the levels there are smeared by 0.05 eV. A mode's diffusivity sums its couplings to the others by the heat flux, and we gave that sum's delta function a Gaussian's standard deviation of 1.6 meV, which is four spacings of the lower half of the modes. The modes have Bose–Einstein statistics, and the structure is frozen at every temperature. Anharmonicity, the long free paths of sound waves, any electrons' heat and a film's interfaces are left out.", "known_error": "It failed its check, and can read far too low. For 17 films of silicon nitride, silicon and carbon at room temperature, it gave a median 0.7 of the measured value, and 0.4 to 1.0 for eight in ten. It told them apart no better than one constant does. Hydrogenated silicon came out at a third of the measured value, and a bulk diamond-like carbon at under a tenth. Three carbon films read 0.8 to 1.5 at room temperature, and 0.4 to 0.9 at 100 K.", "cautions": ["Some of these results are doubtful; see the notes after them."], "at_300_k_w_per_m_k": 0.883, "along_x_y_and_z_at_300_k_w_per_m_k": [0.851, 0.909, 0.891], "by_temperature_w_per_m_k": {"100 K": 0.422, "150 K": 0.616, "200 K": 0.743, "250 K": 0.827, "300 K": 0.883, "400 K": 0.951, "500 K": 0.987, "600 K": 1.01}, "notes_on_the_results": {"cautions": ["In this cell, halving or doubling the Gaussian changes the value at 100 K by 18%."]}}, "run_times": ["r²SCAN+rVV10 relaxation, perturbation theory and Allen–Feldman sums in our DFT code (100 atoms): 439 s on 16 vCPUs (AMD EPYC)."]}